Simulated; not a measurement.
{"fragment": "ScCl2", "formula": "ScCl2", "face": "ScSi(010)", "about": "Part of a network of reactions for the thermal atomic layer deposition of ScSi on itself. The slab was cut from the crystal at rev-vdW-DF2's lattice (a = 3.975, b = 9.870, c = 3.658 Å), and is 7.6 Å thick, with its lowest 50% of atoms held and Sc and Si outermost. In rev-vdW-DF2 it had the lowest surface energy of 26 endings of 9 low-index faces that aren't polar, each in its smallest cell, at chemical potentials midway between those of the film's equilibria with its two neighbouring solids. In rev-vdW-DF2's tests of this slab with Cl, CO and an adatom, a finer k-mesh than the energies' moved an energy of adsorption by up to 0.01 eV (0.6%), a wider cell (where the site was the same) by 0.007 eV (0.3%), and more held layers by 0.02 eV (1.1%), where the percentages are of those energies' mean size. Its low work function can bring the program's warning of density in the vacuum, but 7.5 Å more vacuum moved the energies of HN(CH₃)₂, CH₃ and Br by at most 0.001 eV (0.1% of their binding).", "method": "Plane-wave PAW DFT. rev-vdW-DF2 made the structures and vibrations, from starts that learned potentials proposed, and r²SCAN+rVV10, optB88-vdW and RPBE are single points on those structures. optB88-vdW is close kin to rev-vdW-DF2, so their agreement shows little, and RPBE has no dispersion, so it binds large fragments too weakly. A star marks what is adsorbed. Each fragment is alone in its cell on a clean face, where a film that grows is crowded and rough. Energies are electronic, with no zero-point energy unless they say so. The slab is Sc32Si32, with its lowest 32 atoms held, in a cell of 1.16 nm² by 25 Å, with a dipole correction. Its k-mesh is 2×2 shifted for structures and 3×3 for energies, which are extrapolated from a Gaussian smearing of 0.2 eV. Each energy had a search for lower electronic states. rev-vdW-DF2's also tested for a magnet, and the other methods have spin only where it found one. Free molecules and solids were relaxed in rev-vdW-DF2 too, in cells and meshes of their own, and each method has one cutoff for them and the slab. Atoms count as bonded within 1.22 times the sum of their covalent radii plus 0.1 Å, and hollows of different stacking aren't told apart. Wavenumbers are with the slab held still, so by the reduced mass the stretch of a bond to one of its atoms is too low, by up to about half where that atom is much the lighter.", "search": "The learned potential PET-MAD relaxed 112 starts, which were made by docking it at random sites. It then tried 64 changes to the lowest. Another learned potential relaxed 144 more starts. DFT relaxed 4 of the proposed structures.", "known_errors": ["Against 9 binding energies of H, O and small molecules on Ru, Rh and Ir, derived from measurements, the mean absolute error was 0.33 eV (29% of the mean size) in rev-vdW-DF2, 0.49 (43%) in r²SCAN+rVV10, 0.33 (29%) in optB88-vdW and 0.29 (25%) in RPBE. In rev-vdW-DF2, all of them were too strong. RPBE's error is mostly that of NH₃ and two alkanes, which it binds too weakly or not at all. In rev-vdW-DF2, 7 differences between them of over 0.2 eV (0.61 on average) were 25% off, and 100% had the right sign. So rev-vdW-DF2 missed our pass mark (0.2 eV and 25%, with differences under 50% off and 85% right in sign). Trends between faces are barely tested. No measured case had a halogen, a precursor or a large ligand, or was on Mo or a compound.", "In all 26 whole reactions that were checked against tabulated enthalpies (of metal halides, carbonyls and RuO₄), all four methods put the way from the gaseous precursor to the film too far uphill, by a mean 1.6 to 1.9 eV a molecule (47% to 57% of the mean size). Their spread doesn't show this error, and how it's shared among the steps is unknown.", "A random 75 early fragments were searched again, about three times as hard and from another seed. In rev-vdW-DF2 that found a state over 0.1 eV lower (3% of a mean formation energy) in 6 of them, by at most 0.8 eV. The larger ones among them had had about 50 to 65 starts on PET-MAD, where later ones have 112."], "formation_energy_eV": {"reaction": "Sc(solid) + 2 HCl(g) → ScCl2* + H2(g)", "rev-vdW-DF2": -5.11, "r²SCAN+rVV10": -5.52, "optB88-vdW": -5.36, "RPBE": -4.49, "range": "1.03 eV, 20% of their mean size (0.41 eV without RPBE)", "signs": "agree"}, "in_rev-vdW-DF2": {"bonded": "Sc to 4 Sc and 1 Si; Cl to 1 Sc (×2)", "bonds_to_the_slab_Å": {"Sc1–Si(s)": [2.59], "Sc1–Sc(s)": [3.35, 3.35, 3.39, 3.4], "Cl2–Sc(s)": [2.58], "Cl3–Sc(s)": [2.58]}, "own_bonds_Å": {"Sc1–Cl2": 2.46, "Sc1–Cl3": 2.46}, "bader_charge_e": -0.42, "bader_charges_e": {"Sc1": 1.14, "Cl2": -0.78, "Cl3": -0.78}, "work_function_eV": {"clean": 2.93, "with_it": 3.47}, "d_band_centre_of_the_bonded_atoms_when_clean_eV": 1.38, "moment_of_the_cell_μB": 1.74, "largest_move_of_a_slab_atom_Å": 0.14, "wavenumbers_cm-1": "50 56 59 78 161 165 189 263 335", "poses_and_their_eV_above_it_on_the_structures_mesh": [["Sc to 4 Sc and 1 Si; Cl to 1 Sc (×2)", 0.0], ["Sc to 4 Sc and 1 Si; Cl to 1 Sc (×2)", 0.22]], "structure_Å": "Sc1 0.00 0.00 2.12; Cl2 2.39 0.03 2.70; Cl3 -2.39 -0.03 2.70; Si(s) 0.00 0.00 -0.47; Sc(s) 2.69 0.01 0.14; Sc(s) -2.69 0.00 0.14; Sc(s) 0.22 -2.67 0.03; Sc(s) -0.22 2.68 0.03"}, "run_times": ["a search for a fragment's poses with the learned potential PET-MAD (67 atoms): 382 s on 16 vCPUs (Intel Xeon).", "relaxations with a learned potential, and not DFT (67 atoms): 25 s on one shared H100.", "rev-vdW-DF2 relaxation of a slab, 5 runs (64 to 67 atoms): 66 to 354 s each on 16 vCPUs (AMD EPYC, Intel Xeon).", "rev-vdW-DF2 single point on a slab, with a search for lower electronic states, 3 runs (64 to 67 atoms): 26 to 275 s each on 16 vCPUs (AMD EPYC, Intel Xeon).", "r²SCAN+rVV10 single point on a slab, with a search for lower electronic states, 2 runs (64 to 67 atoms): 99 to 368 s each on 16 vCPUs (AMD EPYC).", "optB88-vdW single point on a slab, with a search for lower electronic states, 2 runs (64 to 67 atoms): 34 to 166 s each on 16 vCPUs (AMD EPYC).", "RPBE single point on a slab, with a search for lower electronic states, 2 runs (64 to 67 atoms): 48 to 217 s each on 16 vCPUs (Intel Xeon).", "rev-vdW-DF2 force constants of an adsorbate by finite differences in the DFT code (67 atoms): 435 s on 16 vCPUs (Intel Xeon)."]}